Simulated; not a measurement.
{"formula": "Cs2RbH3", "space_group": "I4/mmm", "property": "electric field gradients and quadrupole couplings", "method": {"name": "r²SCAN+rVV10", "program": "dft", "known_error": "In our tests on 74 crystals, 83 quadrupole couplings of various elements lay typically 10% from the measured ones, and within 25% four times in five, though small ones can be far off."}, "notes": ["The gradients are for atoms at rest. Vzz is the tensor's principal value of largest size. A coupling is the size of eQVzz/h, for the isotope's tabulated quadrupole moment Q (Stone, IAEA, INDC(NDS)-0833, 2021). A site's number counts its element's sites in the structure's order.", "Our tests had no ²H.", "The remaining notes are on the crystal's structure and ground state.", "The gap in r²SCAN+rVV10 is typically 20 to 30% too narrow, by our tests."], "structure": {"cell": {"a": 4.375, "c": 18.516}, "sites": [["Cs", "4e", 0, 0, 0.3326], ["Rb", "2a", 0, 0, 0], ["H", "2b", 0, 0, 0.5], ["H", "4e", 0, 0, 0.1604]], "relaxed_in": "r²SCAN+rVV10", "starting_structure": "a calculated one, made by putting other elements into a structure from the Materials Project or the Crystallography Open Database and relaxing it with the learned potential PET-OMat"}, "values": {"sites": {"Cs": {"Vzz_1e21_V_per_m2": 0.77, "asymmetry": 0.0, "isotope": "133Cs", "quadrupole_coupling_size_MHz": 0.064, "highest_NQR_line_MHz": 0.014}, "Rb": {"Vzz_1e21_V_per_m2": -1.35, "asymmetry": 0.0, "Vzz_axis": "along c (towards a neighbouring H)", "isotope": "87Rb", "quadrupole_coupling_size_MHz": 4.37, "highest_NQR_line_MHz": 2.18}, "H1": {"Vzz_1e21_V_per_m2": 0.02, "asymmetry": 0.0, "isotope": "2H", "quadrupole_coupling_size_MHz": 0.0014, "highest_NQR_line_MHz": 0.0011}, "H2": {"Vzz_1e21_V_per_m2": -0.006, "asymmetry": 0.0, "isotope": "2H", "quadrupole_coupling_size_MHz": 0.0004, "highest_NQR_line_MHz": 0.0003}}}, "ground_state": {"method": "r²SCAN+rVV10", "program": "dft", "energy_above_hull_meV_per_atom": 11, "magnetic_order": "none"}, "run_times": {"this_property": ["r²SCAN+rVV10 single point with electric field gradients (6 atoms, 243 k-points): 8 s on 4 vCPUs (Intel Xeon)."]}}